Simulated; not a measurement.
{"formula": "Y2Au7Al12", "space_group": "P-3", "property": "electric field gradients and quadrupole couplings", "method": {"name": "r²SCAN", "program": "dft", "known_error": "These runs use's own PAW data, which differ from the ground state's."}, "notes": ["The gradients are for atoms at rest. Vzz is the tensor's principal value of largest size. A coupling is the size of eQVzz/h, for the isotope's tabulated quadrupole moment Q (Stone, IAEA, INDC(NDS)-0833, 2021). A site's number counts its element's sites in the structure's order.", "Spin–orbit coupling is left out, which can move the gradients at and beside Au. In our tests it moved some heavy elements' by next to nothing, and Bi's in Bi₂Se₃ by over half."], "caution": "Some of these results are doubtful; see the notes after them.", "structure": {"cell": {"a": 10.461, "c": 4.023}, "sites": [["Y", "2d", "1/3", "2/3", 0.2345], ["Au", "1a", 0, 0, 0], ["Au", "6g", 0.1255, 0.4152, 0.7356], ["Al", "6g", 0.0507, 0.6161, 0.751], ["Al", "6g", 0.1117, 0.8448, 0.2354]], "relaxed_in": "r²SCAN", "starting_structure": "a calculated one from the Alexandria database"}, "values": {"sites": {"Y": {"Vzz_1e21_V_per_m2": -4.95, "asymmetry": 0.0}, "Au1": {"Vzz_1e21_V_per_m2": 31.9, "asymmetry": 0.0, "Vzz_axis": "along c", "isotope": "197Au", "quadrupole_coupling_size_MHz": 422, "highest_NQR_line_MHz": 211}, "Au2": {"Vzz_1e21_V_per_m2": -4.54, "asymmetry": 0.72, "Vzz_axis": "at 36° to its shortest bond (to Al)", "isotope": "197Au", "quadrupole_coupling_size_MHz": 60.1, "highest_NQR_line_MHz": 32.6}, "Al1": {"Vzz_1e21_V_per_m2": 0.78, "asymmetry": 0.8, "isotope": "27Al", "quadrupole_coupling_size_MHz": 2.75, "highest_NQR_line_MHz": 0.753}, "Al2": {"Vzz_1e21_V_per_m2": 1.23, "asymmetry": 0.42, "isotope": "27Al", "quadrupole_coupling_size_MHz": 4.37, "highest_NQR_line_MHz": 1.27}}}, "ground_state": {"method": "r²SCAN", "program": "dft", "energy_above_hull_meV_per_atom": 62, "magnetic_order": "none"}, "notes_on_the_results": {"notes": ["At Au2, a coarser mesh of k-points changes the gradient by 10%.", "By Löwdin's projections in the DFT code, Au1's d orbitals hold 9.56 electrons, and dxy + dx²−y² − (dxz + dyz)/2 − dz² is −0.10, with z along the axis of Vzz; Au2's d orbitals hold 9.51 electrons, and dxy + dx²−y² − (dxz + dyz)/2 − dz² is +0.02, with z along the axis of Vzz. These counts move charge from anions to cations, so they compare only between sites with like neighbours, and to about 0.03 electron. A positive imbalance makes Vzz more positive, but uneven p orbitals, which aren't counted, often outweigh it.", "The gradient at Au1 and Au2 is less sure than the known error says. Those of linear gold(I) were 11 to 38% too small, and those of square-planar gold(III) up to 1.9 mm/s off, most of all where the measured one is near zero.", "At Y, Al1 and Al2, a coarser mesh of k-points may change the gradient by up to a quarter, or by 0.04 × 10²¹ V/m² where it is small."]}, "run_times": {"this_property": ["r²SCAN single point with electric field gradients (21 atoms, 468 k-points): 3.1 min on 4 vCPUs (Intel Xeon).", "r²SCAN single point with electric field gradients on a coarser k-mesh as a check (21 atoms, 300 k-points): 50 s on 4 vCPUs (Intel Xeon).", "r²SCAN single point (21 atoms, 300 k-points): 34 s on 16 vCPUs (AMD EPYC).", "Together these used 25 vCPU-minutes."]}}